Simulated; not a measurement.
{"formula": "Nb3Mo3B4", "space_group": "Amm2", "property": "relaxed structure and formation energy", "method": {"name": "r²SCAN", "program": "dft", "known_error": "On alloys and other crystals with few anions or none in our tests, it missed measured formation enthalpies by 0.05 eV per atom and volumes by 1.5% on average. Its competing phases and elements may have used any of our builds. Put on one zero, their energies agreed within 0.13 meV per atom in nine of ten, but about one magnetic run in fifty ended in another state."}, "notes": ["A learned potential took the relaxation's first steps, and DFT finished it. No distortion of lower symmetry was looked for, except any that an order of spins or orbitals brings, so the crystal may be unstable against one.", "The hull is built from a list of measured and predicted phases of these elements, in the same method. Most of those were relaxed by a learned potential and then loosely by DFT, which in a few left the potential's cell as it was.", "In our tests the cohesive energies of 22 transition metals missed by 0.4 eV per atom on average, and a compound carries its elements' errors in proportion.", "The states at the Fermi level are averaged over about 0.1 eV.", "A label such as Nb1 counts that element's sites, in the structure's order.", "The formation energy is relative to bcc Nb, bcc Mo and α-rhombohedral B.", "Our list of phases has no other structure of this formula, so none was compared."], "structure": {"cell": {"a": 3.255, "b": 8.629, "c": 8.546}, "sites": [["Nb", "2a", 0, 0, 0], ["Nb", "4d", 0, 0.1788, 0.3242], ["Mo", "2a", 0, 0, 0.6465], ["Mo", "4e", 0.5, 0.2488, 0.5743], ["B", "2b", 0.5, 0, 0.2139], ["B", "2b", 0.5, 0, 0.436], ["B", "4e", 0.5, 0.1079, 0.8207]], "relaxed_in": "r²SCAN", "before_relaxation": {"source": "a calculated one from the Alexandria database", "space_group": "Amm2", "cell": {"a": 3.276, "b": 8.662, "c": 8.592}, "sites": [["Nb", "2a", 0, 0, 0], ["Nb", "4d", 0, 0.1782, 0.3243], ["Mo", "2a", 0, 0, 0.6468], ["Mo", "4e", 0.5, 0.2488, 0.5746], ["B", "2b", 0.5, 0, 0.2139], ["B", "2b", 0.5, 0, 0.4363], ["B", "4e", 0.5, 0.1079, 0.8208]]}}, "values": {"formation_energy_eV_per_atom": -0.637, "energy_above_hull_meV_per_atom": 8, "cohesive_energy_eV_per_atom": 6.73, "band_gap_eV": 0.0, "states_at_fermi_level_per_eV_per_atom": 0.35, "unenhanced_sommerfeld_coefficient_mJ_per_K2_per_mol_of_atoms": 0.83, "density_g_per_cm3": 8.44, "volume_Å3_per_atom": 12.0, "magnetic_order": "none", "dimensions_of_bonding": 3, "is_polar": true, "nearest_neighbours_Å": {"B–B": 1.86, "Mo–B": 2.39, "Nb–B": 2.42}, "neighbours": {"Nb1": "6 B (4 at 2.42 and 2 at 2.45 Å), 5 Mo (4 at 2.78 and 1 at 3.02 Å) and 6 Nb (2 at 3.15, 2 at 3.17 and 2 at 3.25 Å)", "Nb2": "6 B (2 at 2.43, 2 at 2.44 and 2 at 2.46 Å), 6 Mo (2 at 2.75, 2 at 2.76 and 2 at 3.16 Å) and 5 Nb at 3.09 to 3.25 Å", "Mo1": "6 B (4 at 2.39 and 2 at 2.43 Å), 6 Mo (4 at 2.76 and 2 at 3.25 Å) and 5 Nb (1 at 3.02 and 4 at 3.16 Å)", "Mo2": "4 B at 2.43 to 2.50 Å, 6 Nb (2 at 2.75, 2 at 2.76 and 2 at 2.78 Å) and 4 Mo (2 at 2.76 and 2 at 3.25 Å)", "B1": "1 B at 1.90 Å, 6 Nb (4 at 2.43 and 2 at 2.45 Å) and 2 Mo at 2.47 Å", "B2 and B3": "1 B at 1.86 to 1.90 Å, 4 Mo at 2.39 to 2.50 Å and 4 Nb at 2.42 to 2.46 Å"}, "lowest_mixture_of_other_formulas": [{"formula": "Nb2MoB2", "space_group": "P4/mbm", "share_of_atoms": 0.75, "formation_energy_eV_per_atom": -0.719, "structure_is_from": "the Materials Project"}, {"formula": "MoB", "space_group": "I4_1/amd", "share_of_atoms": 0.2, "formation_energy_eV_per_atom": -0.525, "structure_is_from": "the Materials Project"}, {"formula": "Mo", "share_of_atoms": 0.05}], "energy_above_that_mixture_meV_per_atom": 8}, "notes_on_the_results": {"notes": ["The relaxed crystal is itself among the listed phases, one from Alexandria.", "No lower state came from starting with parallel spins."]}, "run_times": {"relaxation_and_ground_state": ["The learned potential PET-MAD, first guess at the structure, which DFT may not use (10 atoms): 10 s on 4 vCPUs (AMD EPYC).", "r²SCAN single point, 5 runs (10 atoms): from 11 s (252 k-points, light settings) to 27 s (704 k-points) on 4 vCPUs (AMD EPYC), summing to 87 s.", "r²SCAN relaxation, 2 runs (10 atoms): 10 s (288 k-points, 6 steps) and 18 s (704 k-points, 4 steps) on 16 vCPUs (AMD EPYC).", "r²SCAN single point with band energies (10 atoms, 384 k-points, bands at 283 k-points): 10 s on 16 vCPUs (AMD EPYC).", "Together these used 17 vCPU-minutes."]}}